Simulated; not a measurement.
{"material": "ZrNi₂Si₂ on Ge(001)", "family": "metallic compounds on silicon and germanium", "design": {"semiconductor": "Ge", "face": "(001)", "contact": "ZrNi2Si2"}, "name": "ZrNi₂Si₂ on Ge(001)", "semiconductor": "Ge", "semiconductor_face": "(001)", "contact": "ZrNi2Si2", "contact_structure": "relaxed from COD 1530965", "contact_space_group": "I4/mmm", "spin": "none, so any magnetic order is left out", "terminating_element": null, "segregated_element": null, "method": "Periodic cells of alternating semiconductor and contact, each with two interfaces and its own orientation of the contact, which takes the strain. The learned potential PET-MAD chose each cell's endings and arrangement. Our DFT code then relaxed all but the semiconductor's middle in r²SCAN (PAW, 480 eV). A barrier joins r²SCAN's Fermi level to the bulk's HSE06 band edges through the electrostatic potential in that middle, with spin–orbit coupling in the valence edge. It and the interface energy are means of the cell's two interfaces. The interface energy is against the bulk semiconductor and the strained contact, whose strain energy is the learned potential's, at the chemical potentials given, which are in the middle of any range that is left free, and against the pure element for any added atoms. That with no reservoir has each cell at the potentials that favour it least, of those that the two crystals allow. A relaxation has settled once its forces are under 0.12 eV/Å and the next step promises under 0.03 eV, or once they are under 0.35 eV/Å and two steps have gained under 0.03 eV.", "check_against_measurements": {"summary": "This method failed its comparison with measurements on such contacts. Against published barriers of 12 compound contacts on Si and Ge, half of them sputtered nitrides and most with one reading, it was 0.30 eV off (root mean square). The difference between two contacts was 0.36 eV off, which is worse than the 0.26 eV of predicting none, and had the right sign in only 7 of 18 pairs that differ by 0.2 eV or more. Three of the nitrides, including the worst miss, had an amorphous layer at the interface, which the calculation lacks, but it fails without them too. SiGe and interface energies are unchecked. So these values are this method's, and aren't known to be a real contact's.", "properties": {}}, "known_limit": "In the comparison with measurements, six of the seven contacts on Ge whose electron barriers were calculated under 0.35 eV measure 0.49 to 0.60 eV. So a low calculated electron barrier on Ge, or a high one for holes, is probably not a real contact's.", "notes": ["every interface is clean and at 0 K; the search lets the outer 3 to 4 Å of each crystal mix, which for a reactive metal can take up most or all of the contact, as that may be only 11 Å thick", "the search is short and can miss the lowest arrangement, and the barriers have no image lowering or band bending", "the k-mesh is shifted to leave out the zone's centre, so states at a band's very edge aren't sampled; a negative barrier means that the Fermi level lies in the band, and its size is rough", "VASP supplied the band edges' small steps from the k-mesh to the true extrema, and the spin–orbit shift"], "caution": "Some of these results are doubtful; see the notes after them.", "electron_barrier_eV": 0.56, "hole_barrier_eV": 0.09, "hse06_band_gap_eV": 0.65, "interface_energy_J_per_m2": 1.29, "interface_energy_with_no_reservoir_J_per_m2": 2.41, "values_are": "means over the cells", "cells_without_a_result": 0, "barrier_standard_error_eV": 0.15, "barrier_standard_error_is": "from the difference between a cell's two interfaces", "chemical_potentials_against_the_elements_eV": {"Ge": 0.0, "Zr": -1.41, "Ni": -0.71, "Si": -0.71}, "cells": [{"contact_face": "(001)", "contact_strains_percent": [-4.3, -4.3], "area_angstrom2": 64.4, "formula": "Ge64Ni31Si29Zr20", "electron_barrier_eV": 0.55, "hole_barrier_eV": 0.1, "interface_energy_J_per_m2": 1.07, "rough_electron_barriers_at_the_semiconductors_upper_and_lower_faces_from_the_field_in_its_middle_eV": [0.72, 0.38], "k_mesh": [4, 4, 1], "largest_force_eV_per_angstrom": 0.056, "relaxation_settled": true, "thickest_mixed_layer_angstrom": 1.0, "contact_atoms": 80, "contact_atoms_over_3.6_angstrom_from_the_semiconductors": 58, "structure_from_the_learned_potential": {"lattice_angstrom": [[8.027, 0.0, 0.0], [0.0, 8.027, 0.0], [2.559, -3.061, 39.139]], "species": ["Ni", "Ni", "Ni", "Ni", "Ni", "Ni", "Ni", "Ni", "Ni", "Ni", "Si", "Si", "Si", "Si", "Ge", "Zr", "Zr", "Zr", "Zr", "Zr", "Ge", "Ge", "Ge", "Ge", "Ge", "Ge", "Ge", "Ge", "Ge", "Ge", "Ge", "Ge", "Ge", "Ge", "Ge", "Ge", "Ge", "Ge", "Ge", "Ge", "Ge", "Ge", "Ge", "Ge", "Ge", "Ge", "Ge", "Ge", "Ge", "Ge", "Ge", "Ge", "Ge", "Ge", "Ge", "Ge", "Ge", "Ge", "Ge", "Ge", "Ge", "Ge", "Ge", "Ge", "Ge", "Ge", "Ge", "Ge", "Ge", "Ge", "Ge", "Ge", "Ge", "Ge", "Ge", "Ge", "Ge", "Ge", "Ge", "Ge", "Ge", "Ge", "Ge", "Ni", "Zr", "Zr", "Zr", "Zr", "Zr", "Si", "Si", "Si", "Si", "Si", "Ni", "Ni", "Ni", "Ni", "Ni", "Ni", "Ni", "Ni", "Ni", "Ni", "Si", "Si", "Si", "Si", "Si", "Zr", "Zr", "Zr", "Zr", "Zr", "Si", "Si", "Si", "Si", "Si", "Ni", "Ni", "Ni", "Ni", "Ni", "Ni", "Ni", "Ni", "Ni", "Ni", "Si", "Si", "Si", "Si", "Si", "Zr", "Zr", "Zr", "Zr", "Zr", "Si", "Si", "Si", "Si", "Si"], "cartesian_positions_angstrom": [[3.069, 0.614, -13.988], [0.642, 1.439, -13.956], [3.862, 3.012, -13.972], [1.433, 3.807, -13.954], [2.254, 6.224, -13.966], [5.475, 7.824, -13.959], [7.87, 7.031, -13.951], [4.668, 5.418, -13.944], [6.289, 2.222, -13.936], [7.08, 4.608, -13.922], [1.475, 7.875, -12.666], [3.041, 4.591, -12.639], [4.66, 1.411, -12.636], [6.264, 6.218, -12.589], [7.899, 3.007, -12.316], [7.037, 0.566, -11.553], [0.68, 5.473, -11.562], [3.857, 7.021, -11.552], [5.434, 3.816, -11.487], [2.318, 2.193, -11.367], [1.354, 7.778, -10.309], [3.076, 4.731, -10.253], [4.739, 1.47, -10.227], [6.372, 6.043, -10.11], [5.921, 3.822, -8.721], [6.124, 8.043, -8.669], [1.963, 3.385, -8.468], [2.064, 0.791, -8.276], [7.924, 3.996, -7.217], [4.013, 3.938, -7.136], [4.12, 8.018, -7.146], [0.014, 0.117, -7.051], [3.995, 5.984, -5.726], [4.059, 1.975, -5.66], [0.015, 6.03, -5.745], [-0.034, 2.091, -5.637], [6.02, 2.007, -4.257], [6.02, 6.02, -4.257], [2.007, 2.007, -4.257], [2.007, 6.02, -4.257], [6.02, 4.013, -2.838], [6.02, 8.027, -2.838], [2.007, 4.013, -2.838], [2.007, 8.027, -2.838], [0.0, 0.0, -1.419], [0.0, 4.013, -1.419], [4.013, 0.0, -1.419], [4.013, 4.013, -1.419], [0.0, 2.007, 0.0], [0.0, 6.02, 0.0], [4.013, 2.007, 0.0], [4.013, 6.02, 0.0], [2.007, 6.02, 1.419], [2.007, 2.007, 1.419], [6.02, 6.02, 1.419], [6.02, 2.007, 1.419], [2.007, 8.027, 2.838], [2.007, 4.013, 2.838], [6.02, 8.027, 2.838], [6.02, 4.013, 2.838], [4.013, 4.013, 4.257], [4.013, 0.0, 4.257], [8.027, 4.013, 4.257], [8.027, 0.0, 4.257], [4.01, 6.006, 5.657], [3.996, 2.012, 5.709], [8.013, 6.025, 5.713], [8.039, 2.011, 5.665], [6.052, 2.126, 7.085], [2.039, 5.95, 7.096], [5.965, 6.061, 7.13], [1.966, 1.937, 7.148], [5.901, 0.125, 8.461], [2.094, 3.961, 8.56], [1.924, 7.906, 8.574], [6.092, 4.08, 8.63], [7.809, 7.373, 9.844], [3.917, 0.569, 9.948], [4.076, 3.957, 10.055], [0.154, 3.952, 10.12], [4.886, 6.833, 11.379], [0.046, 1.163, 11.381], [1.712, 5.605, 11.443], [3.438, 2.237, 11.496], [7.276, 6.414, 12.624], [2.443, 7.982, 12.668], [5.58, 1.555, 12.738], [3.979, 4.706, 12.776], [0.797, 3.26, 12.787], [6.42, 3.989, 13.692], [3.182, 2.345, 13.758], [8.03, 0.743, 13.779], [4.82, 7.171, 13.79], [1.608, 5.612, 13.852], [7.215, 2.376, 15.117], [4.818, 3.16, 15.124], [5.626, 5.562, 15.131], [1.6, 1.559, 15.135], [4.015, 0.765, 15.14], [6.421, 7.985, 15.141], [8.009, 4.77, 15.148], [2.409, 3.961, 15.166], [3.225, 6.386, 15.17], [0.793, 7.193, 15.17], [7.213, 6.376, 16.502], [4.026, 4.767, 16.495], [0.793, 3.159, 16.494], [5.622, 1.565, 16.492], [2.41, 7.993, 16.503], [8.024, 0.759, 17.658], [4.814, 7.184, 17.658], [1.607, 5.574, 17.651], [6.422, 3.968, 17.652], [3.211, 2.367, 17.654], [7.224, 6.376, 18.82], [4.014, 4.772, 18.817], [0.802, 3.165, 18.817], [5.618, 1.561, 18.816], [2.405, 7.982, 18.821], [0.801, 7.18, 20.169], [5.619, 5.573, 20.164], [2.408, 3.968, 20.165], [7.224, 2.362, 20.165], [4.012, 0.759, 20.165], [6.422, 7.983, 20.167], [3.209, 6.376, 20.166], [8.028, 4.77, 20.167], [4.815, 3.166, 20.167], [1.604, 1.562, 20.169], [8.025, 0.76, 21.518], [4.816, 7.178, 21.509], [1.606, 5.573, 21.517], [6.423, 3.968, 21.512], [3.211, 2.362, 21.517], [0.806, 3.17, 22.678], [5.62, 1.562, 22.674], [2.407, 7.983, 22.671], [7.223, 6.378, 22.674], [4.014, 4.768, 22.674], [8.039, 0.757, 23.841], [4.808, 7.185, 23.822], [1.608, 5.582, 23.838], [6.428, 3.958, 23.83], [3.2, 2.354, 23.84]]}, "structure_relaxed_in_r2scan": {"lattice_angstrom": [[8.027, 0.0, 0.0], [0.0, 8.027, 0.0], [2.565, -3.049, 39.165]], "species": ["Ni", "Ni", "Ni", "Ni", "Ni", "Ni", "Ni", "Ni", "Ni", "Ni", "Si", "Si", "Si", "Si", "Ge", "Zr", "Zr", "Zr", "Zr", "Zr", "Ge", "Ge", "Ge", "Ge", "Ge", "Ge", "Ge", "Ge", "Ge", "Ge", "Ge", "Ge", "Ge", "Ge", "Ge", "Ge", "Ge", "Ge", "Ge", "Ge", "Ge", "Ge", "Ge", "Ge", "Ge", "Ge", "Ge", "Ge", "Ge", "Ge", "Ge", "Ge", "Ge", "Ge", "Ge", "Ge", "Ge", "Ge", "Ge", "Ge", "Ge", "Ge", "Ge", "Ge", "Ge", "Ge", "Ge", "Ge", "Ge", "Ge", "Ge", "Ge", "Ge", "Ge", "Ge", "Ge", "Ge", "Ge", "Ge", "Ge", "Ge", "Ge", "Ge", "Ni", "Zr", "Zr", "Zr", "Zr", "Zr", "Si", "Si", "Si", "Si", "Si", "Ni", "Ni", "Ni", "Ni", "Ni", "Ni", "Ni", "Ni", "Ni", "Ni", "Si", "Si", "Si", "Si", "Si", "Zr", "Zr", "Zr", "Zr", "Zr", "Si", "Si", "Si", "Si", "Si", "Ni", "Ni", "Ni", "Ni", "Ni", "Ni", "Ni", "Ni", "Ni", "Ni", "Si", "Si", "Si", "Si", "Si", "Zr", "Zr", "Zr", "Zr", "Zr", "Si", "Si", "Si", "Si", "Si"], "cartesian_positions_angstrom": [[3.059, 0.598, -14.009], [0.628, 1.425, -13.99], [3.849, 3.001, -13.991], [1.421, 3.798, -13.998], [2.249, 6.216, -13.969], [5.464, 7.822, -13.984], [7.863, 7.021, -13.965], [4.646, 5.412, -13.956], [6.271, 2.215, -13.976], [7.061, 4.606, -13.953], [1.463, 7.875, -12.694], [3.017, 4.564, -12.661], [4.653, 1.406, -12.664], [6.243, 6.217, -12.63], [7.885, 2.99, -12.408], [7.021, 0.565, -11.557], [0.647, 5.452, -11.598], [3.842, 7.008, -11.554], [5.431, 3.825, -11.498], [2.306, 2.175, -11.418], [1.318, 7.765, -10.319], [3.02, 4.705, -10.248], [4.714, 1.479, -10.252], [6.338, 6.098, -10.13], [5.966, 3.868, -8.734], [6.121, 8.083, -8.639], [2.032, 3.357, -8.397], [2.041, 0.757, -8.284], [7.958, 3.998, -7.224], [4.075, 3.948, -7.102], [4.108, 8.024, -7.139], [0.01, 0.105, -7.029], [3.993, 5.995, -5.712], [4.063, 1.976, -5.65], [0.017, 6.016, -5.733], [-0.04, 2.092, -5.641], [6.02, 2.007, -4.257], [6.02, 6.02, -4.257], [2.007, 2.007, -4.257], [2.007, 6.02, -4.257], [6.02, 4.013, -2.838], [6.02, 8.027, -2.838], [2.007, 4.013, -2.838], [2.007, 8.027, -2.838], [0.0, 0.0, -1.419], [0.0, 4.013, -1.419], [4.013, 0.0, -1.419], [4.013, 4.013, -1.419], [0.0, 2.007, 0.0], [0.0, 6.02, 0.0], [4.013, 2.007, 0.0], [4.013, 6.02, 0.0], [2.007, 6.02, 1.419], [2.007, 2.007, 1.419], [6.02, 6.02, 1.419], [6.02, 2.007, 1.419], [2.007, 8.027, 2.838], [2.007, 4.013, 2.838], [6.02, 8.027, 2.838], [6.02, 4.013, 2.838], [4.013, 4.013, 4.257], [4.013, 0.0, 4.257], [8.027, 4.013, 4.257], [8.027, 0.0, 4.257], [4.024, 6.002, 5.655], [4.008, 2.01, 5.704], [8.023, 6.027, 5.718], [8.046, 2.012, 5.658], [6.066, 2.127, 7.079], [2.061, 5.961, 7.096], [5.978, 6.062, 7.134], [1.982, 1.928, 7.133], [5.934, 0.134, 8.46], [2.114, 3.948, 8.532], [1.941, 7.915, 8.583], [6.11, 4.076, 8.639], [7.834, 7.361, 9.855], [3.965, 0.59, 9.949], [4.099, 3.93, 10.064], [0.192, 3.893, 10.115], [4.862, 6.826, 11.356], [0.02, 1.161, 11.393], [1.716, 5.601, 11.427], [3.365, 2.251, 11.489], [7.264, 6.434, 12.635], [2.414, 7.977, 12.69], [5.554, 1.564, 12.715], [3.979, 4.729, 12.798], [0.796, 3.266, 12.797], [6.413, 3.99, 13.722], [3.176, 2.353, 13.773], [8.019, 0.748, 13.801], [4.81, 7.193, 13.786], [1.598, 5.607, 13.86], [7.207, 2.38, 15.121], [4.81, 3.167, 15.129], [5.614, 5.576, 15.126], [1.593, 1.561, 15.137], [4.002, 0.774, 15.147], [6.408, 7.987, 15.144], [7.999, 4.773, 15.166], [2.406, 3.962, 15.173], [3.216, 6.4, 15.178], [0.783, 7.188, 15.181], [7.201, 6.386, 16.5], [4.018, 4.778, 16.486], [0.787, 3.163, 16.489], [5.617, 1.565, 16.488], [2.398, 7.997, 16.499], [8.016, 0.766, 17.669], [4.805, 7.19, 17.67], [1.597, 5.579, 17.65], [6.413, 3.975, 17.655], [3.202, 2.371, 17.656], [7.218, 6.381, 18.835], [4.006, 4.772, 18.828], [0.796, 3.17, 18.831], [5.61, 1.566, 18.83], [2.401, 7.988, 18.838], [0.796, 7.184, 20.173], [5.61, 5.576, 20.167], [2.403, 3.969, 20.168], [7.216, 2.367, 20.168], [4.008, 0.764, 20.176], [6.416, 7.986, 20.168], [3.202, 6.378, 20.164], [8.022, 4.775, 20.167], [4.81, 3.169, 20.17], [1.599, 1.564, 20.17], [8.017, 0.766, 21.51], [4.812, 7.181, 21.5], [1.6, 5.572, 21.508], [6.418, 3.973, 21.505], [3.203, 2.37, 21.513], [0.799, 3.167, 22.668], [5.61, 1.566, 22.672], [2.398, 7.984, 22.659], [7.221, 6.383, 22.669], [4.01, 4.777, 22.669], [8.022, 0.766, 23.85], [4.811, 7.182, 23.834], [1.604, 5.578, 23.848], [6.424, 3.962, 23.846], [3.194, 2.366, 23.857]]}}, {"contact_face": "(110)", "contact_strains_percent": [4.8, 0.2], "area_angstrom2": 80.5, "formula": "Ge79Ni35Si30Zr18", "electron_barrier_eV": 0.57, "hole_barrier_eV": 0.09, "interface_energy_J_per_m2": 1.5, "rough_electron_barriers_at_the_semiconductors_upper_and_lower_faces_from_the_field_in_its_middle_eV": [0.33, 0.8], "k_mesh": [6, 2, 1], "largest_force_eV_per_angstrom": 0.079, "relaxation_settled": true, "thickest_mixed_layer_angstrom": 0.4, "contact_atoms": 83, "contact_atoms_over_3.6_angstrom_from_the_semiconductors": 54, "structure_from_the_learned_potential": {"lattice_angstrom": [[4.013, 4.013, 0.0], [-12.04, 8.027, 0.0], [-4.699, 3.157, 36.569]], "species": ["Ni", "Ni", "Ni", "Ni", "Ni", "Ni", "Si", "Zr", "Zr", "Si", "Si", "Zr", "Si", "Si", "Si", "Ni", "Ni", "Ni", "Ni", "Ni", "Ni", "Ge", "Ge", "Zr", "Ge", "Ge", "Ge", "Ge", "Ge", "Ge", "Ge", "Ge", "Ge", "Ge", "Ge", "Ge", "Ge", "Ge", "Ge", "Ge", "Ge", "Ge", "Ge", "Ge", "Ge", "Ge", "Ge", "Ge", "Ge", "Ge", "Ge", "Ge", "Ge", "Ge", "Ge", "Ge", "Ge", "Ge", "Ge", "Ge", "Ge", "Ge", "Ge", "Ge", "Ge", "Ge", "Ge", "Ge", "Ge", "Ge", "Ge", "Ge", "Ge", "Ge", "Ge", "Ge", "Ge", "Ge", "Ge", "Ge", "Ge", "Ge", "Ge", "Ge", "Ge", "Ge", "Ge", "Ge", "Ge", "Ge", "Ge", "Ge", "Ge", "Ge", "Ge", "Ge", "Ge", "Zr", "Ge", "Ge", "Ge", "Ge", "Zr", "Ni", "Ni", "Ni", "Ni", "Ni", "Si", "Si", "Si", "Si", "Si", "Zr", "Si", "Zr", "Zr", "Ni", "Ni", "Ni", "Ni", "Ni", "Ni", "Zr", "Zr", "Zr", "Si", "Si", "Si", "Si", "Si", "Si", "Ni", "Ni", "Ni", "Ni", "Ni", "Ni", "Zr", "Zr", "Zr", "Si", "Si", "Si", "Si", "Si", "Si", "Ni", "Ni", "Ni", "Ni", "Ni", "Ni", "Zr", "Zr", "Zr", "Si", "Si", "Si", "Si", "Si", "Si"], "cartesian_positions_angstrom": [[-0.094, 0.754, -13.513], [-7.415, 10.148, -13.479], [-0.808, 3.353, -13.423], [-6.702, 7.429, -13.388], [-1.419, 6.06, -13.379], [-6.106, 4.706, -13.359], [-10.519, 7.837, -12.229], [-3.438, 4.081, -12.172], [-4.669, 9.523, -12.163], [-8.284, 8.496, -12.134], [-1.676, 1.656, -12.161], [1.901, 2.757, -12.229], [0.042, 4.954, -12.07], [-2.977, 6.972, -12.04], [-5.285, 6.371, -11.943], [-7.381, 10.223, -10.978], [-5.884, 4.46, -10.879], [-0.075, 0.683, -10.944], [-1.038, 3.376, -10.786], [-6.606, 7.828, -10.786], [-1.298, 6.052, -10.572], [-2.997, 2.308, -9.86], [-7.192, 5.872, -9.678], [-9.629, 8.299, -9.546], [-5.727, 9.61, -9.469], [0.674, 2.425, -9.52], [3.152, 2.973, -9.51], [-1.895, 4.561, -8.784], [-1.92, 7.585, -8.733], [-6.213, 7.634, -8.193], [1.911, 4.664, -8.191], [-0.141, 4.035, -7.036], [-3.956, 4.04, -7.259], [-3.939, 7.865, -7.155], [-11.695, 8.098, -7.28], [-8.339, 8.07, -7.039], [0.008, 1.985, -5.684], [-8.052, 5.978, -5.719], [-8.02, 10.109, -5.701], [0.008, 6.089, -5.686], [-4.007, 5.942, -5.667], [-6.02, 10.033, -4.257], [-2.007, 6.02, -4.257], [-6.02, 6.02, -4.257], [2.007, 2.007, -4.257], [-2.007, 2.007, -4.257], [-10.033, 8.027, -2.838], [-2.007, 8.027, -2.838], [-6.02, 8.027, -2.838], [2.007, 4.013, -2.838], [-2.007, 4.013, -2.838], [-4.013, 8.027, -1.419], [0.0, 4.013, -1.419], [-4.013, 4.013, -1.419], [-8.027, 8.027, -1.419], [4.013, 4.013, -1.419], [-8.027, 6.02, 0.0], [0.0, 6.02, 0.0], [-4.013, 6.02, 0.0], [-8.027, 10.033, 0.0], [0.0, 2.007, 0.0], [-2.007, 6.02, 1.419], [2.007, 2.007, 1.419], [-2.007, 2.007, 1.419], [-6.02, 6.02, 1.419], [-6.02, 10.033, 1.419], [-2.007, 8.027, 2.838], [2.007, 4.013, 2.838], [-2.007, 4.013, 2.838], [-6.02, 8.027, 2.838], [-10.033, 8.027, 2.838], [0.0, 4.013, 4.257], [-8.027, 8.027, 4.257], [4.013, 4.013, 4.257], [-4.013, 4.013, 4.257], [-4.013, 8.027, 4.257], [0.004, 6.005, 5.745], [-8.029, 10.038, 5.687], [-0.101, 2.005, 5.663], [-3.983, 6.014, 5.703], [-7.991, 6.035, 5.64], [1.911, 2.045, 7.008], [-5.948, 10.084, 7.062], [-6.02, 6.108, 7.09], [-2.01, 5.923, 7.205], [-2.012, 1.951, 7.242], [-2.126, 8.085, 8.414], [-10.029, 8.113, 8.43], [-5.979, 8.13, 8.558], [2.134, 3.871, 8.627], [-1.883, 3.905, 8.749], [-8.045, 8.878, 9.703], [-4.283, 3.941, 9.945], [-3.982, 8.104, 10.024], [-7.783, 11.454, 10.027], [0.607, 3.579, 10.579], [-3.865, 6.009, 11.324], [-1.996, 3.591, 11.499], [-1.12, 1.033, 11.527], [-1.22, 6.245, 11.532], [-7.426, 5.966, 11.679], [-9.006, 7.984, 11.787], [-6.242, 9.198, 11.956], [-11.228, 7.92, 12.447], [0.496, 4.966, 12.521], [0.441, 2.448, 12.667], [-4.669, 4.173, 12.682], [-5.537, 6.591, 12.818], [-3.239, 2.886, 13.908], [-10.045, 9.506, 13.933], [-7.715, 10.254, 13.953], [-4.614, 8.26, 13.966], [-0.912, 3.644, 14.022], [-2.754, 5.981, 14.053], [-6.31, 4.872, 14.054], [2.603, 4.538, 14.208], [-8.093, 7.227, 14.222], [-6.132, 9.283, 15.281], [-10.821, 7.88, 15.31], [-0.035, 5.271, 15.291], [-4.722, 3.882, 15.316], [0.564, 2.532, 15.352], [-5.456, 6.591, 15.347], [-8.809, 9.886, 16.597], [-2.086, 3.231, 16.601], [-3.46, 8.571, 16.608], [-6.992, 7.599, 16.678], [-0.288, 0.873, 16.69], [-1.613, 6.246, 16.619], [-9.273, 6.9, 16.678], [1.453, 4.207, 16.673], [-3.876, 5.57, 16.613], [-6.129, 9.252, 17.939], [0.586, 2.544, 17.952], [-4.766, 3.908, 17.913], [-10.797, 7.899, 17.996], [-0.084, 5.241, 17.95], [-5.436, 6.563, 17.942], [2.594, 4.564, 19.264], [-2.763, 5.906, 19.205], [-8.13, 7.234, 19.26], [-7.677, 10.245, 19.261], [-0.961, 3.57, 19.23], [-6.34, 4.899, 19.22], [-9.914, 9.564, 19.269], [-3.21, 2.894, 19.216], [-4.574, 8.238, 19.231], [-10.793, 7.889, 20.569], [-0.064, 5.235, 20.522], [-5.473, 6.574, 20.514], [0.59, 2.572, 20.57], [-4.772, 3.899, 20.508], [-6.12, 9.235, 20.563], [-2.064, 3.248, 21.804], [-3.481, 8.56, 21.836], [-8.796, 9.899, 21.88], [-0.264, 0.904, 21.864], [-1.655, 6.243, 21.788], [-7.01, 7.578, 21.842], [1.491, 4.229, 21.855], [-3.909, 5.578, 21.794], [-9.256, 6.876, 21.866]]}, "structure_relaxed_in_r2scan": {"lattice_angstrom": [[4.013, 4.013, 0.0], [-12.04, 8.027, 0.0], [-4.674, 3.137, 36.559]], "species": ["Ni", "Ni", "Ni", "Ni", "Ni", "Ni", "Si", "Zr", "Zr", "Si", "Si", "Zr", "Si", "Si", "Si", "Ni", "Ni", "Ni", "Ni", "Ni", "Ni", "Ge", "Ge", "Zr", "Ge", "Ge", "Ge", "Ge", "Ge", "Ge", "Ge", "Ge", "Ge", "Ge", "Ge", "Ge", "Ge", "Ge", "Ge", "Ge", "Ge", "Ge", "Ge", "Ge", "Ge", "Ge", "Ge", "Ge", "Ge", "Ge", "Ge", "Ge", "Ge", "Ge", "Ge", "Ge", "Ge", "Ge", "Ge", "Ge", "Ge", "Ge", "Ge", "Ge", "Ge", "Ge", "Ge", "Ge", "Ge", "Ge", "Ge", "Ge", "Ge", "Ge", "Ge", "Ge", "Ge", "Ge", "Ge", "Ge", "Ge", "Ge", "Ge", "Ge", "Ge", "Ge", "Ge", "Ge", "Ge", "Ge", "Ge", "Ge", "Ge", "Ge", "Ge", "Ge", "Ge", "Zr", "Ge", "Ge", "Ge", "Ge", "Zr", "Ni", "Ni", "Ni", "Ni", "Ni", "Si", "Si", "Si", "Si", "Si", "Zr", "Si", "Zr", "Zr", "Ni", "Ni", "Ni", "Ni", "Ni", "Ni", "Zr", "Zr", "Zr", "Si", "Si", "Si", "Si", "Si", "Si", "Ni", "Ni", "Ni", "Ni", "Ni", "Ni", "Zr", "Zr", "Zr", "Si", "Si", "Si", "Si", "Si", "Si", "Ni", "Ni", "Ni", "Ni", "Ni", "Ni", "Zr", "Zr", "Zr", "Si", "Si", "Si", "Si", "Si", "Si"], "cartesian_positions_angstrom": [[-0.097, 0.779, -13.505], [-7.43, 10.176, -13.462], [-0.81, 3.385, -13.406], [-6.704, 7.453, -13.404], [-1.414, 6.075, -13.368], [-6.141, 4.693, -13.354], [-10.539, 7.853, -12.214], [-3.434, 4.101, -12.155], [-4.711, 9.556, -12.172], [-8.293, 8.507, -12.148], [-1.691, 1.688, -12.164], [1.909, 2.762, -12.193], [0.049, 4.973, -12.068], [-3.008, 6.977, -12.054], [-5.297, 6.376, -11.97], [-7.4, 10.23, -10.963], [-5.931, 4.471, -10.888], [-0.115, 0.682, -10.928], [-1.018, 3.382, -10.775], [-6.661, 7.809, -10.782], [-1.332, 6.065, -10.583], [-3.03, 2.318, -9.89], [-7.231, 5.863, -9.644], [-9.621, 8.243, -9.516], [-5.725, 9.552, -9.494], [0.661, 2.382, -9.478], [3.175, 2.971, -9.432], [-1.878, 4.569, -8.788], [-1.923, 7.586, -8.738], [-6.241, 7.583, -8.18], [1.927, 4.707, -8.22], [-0.124, 4.037, -7.042], [-3.958, 4.038, -7.273], [-3.94, 7.886, -7.172], [-11.613, 8.07, -7.26], [-8.338, 8.089, -7.011], [-0.002, 1.982, -5.694], [-8.05, 5.989, -5.712], [-8.012, 10.115, -5.679], [0.008, 6.088, -5.681], [-4.004, 5.954, -5.671], [-6.02, 10.033, -4.257], [-2.007, 6.02, -4.257], [-6.02, 6.02, -4.257], [2.007, 2.007, -4.257], [-2.007, 2.007, -4.257], [-10.033, 8.027, -2.838], [-2.007, 8.027, -2.838], [-6.02, 8.027, -2.838], [2.007, 4.013, -2.838], [-2.007, 4.013, -2.838], [-4.013, 8.027, -1.419], [0.0, 4.013, -1.419], [-4.013, 4.013, -1.419], [-8.027, 8.027, -1.419], [4.013, 4.013, -1.419], [-8.027, 6.02, 0.0], [0.0, 6.02, 0.0], [-4.013, 6.02, 0.0], [-8.027, 10.033, 0.0], [0.0, 2.007, 0.0], [-2.007, 6.02, 1.419], [2.007, 2.007, 1.419], [-2.007, 2.007, 1.419], [-6.02, 6.02, 1.419], [-6.02, 10.033, 1.419], [-2.007, 8.027, 2.838], [2.007, 4.013, 2.838], [-2.007, 4.013, 2.838], [-6.02, 8.027, 2.838], [-10.033, 8.027, 2.838], [0.0, 4.013, 4.257], [-8.027, 8.027, 4.257], [4.013, 4.013, 4.257], [-4.013, 4.013, 4.257], [-4.013, 8.027, 4.257], [-0.005, 5.999, 5.742], [-8.038, 10.042, 5.692], [-0.09, 2.013, 5.66], [-3.989, 6.021, 5.692], [-7.993, 6.034, 5.635], [1.912, 2.076, 7.028], [-5.951, 10.074, 7.048], [-6.02, 6.106, 7.084], [-2.031, 5.925, 7.191], [-2.013, 1.981, 7.226], [-2.131, 8.091, 8.398], [-10.05, 8.102, 8.388], [-5.998, 8.131, 8.567], [2.133, 3.929, 8.664], [-1.914, 3.926, 8.737], [-8.096, 8.867, 9.668], [-4.287, 3.953, 9.913], [-3.973, 8.086, 10.028], [-7.766, 11.389, 9.991], [0.618, 3.672, 10.639], [-3.846, 5.986, 11.311], [-1.989, 3.559, 11.494], [-1.138, 1.06, 11.484], [-1.213, 6.225, 11.446], [-7.471, 5.991, 11.656], [-9.044, 7.974, 11.75], [-6.228, 9.191, 11.905], [-11.284, 7.869, 12.337], [0.454, 5.016, 12.585], [0.478, 2.441, 12.662], [-4.642, 4.112, 12.654], [-5.547, 6.554, 12.783], [-3.197, 2.903, 13.954], [-10.022, 9.48, 13.91], [-7.706, 10.256, 13.93], [-4.597, 8.226, 13.924], [-0.886, 3.629, 14.024], [-2.736, 5.931, 14.03], [-6.29, 4.826, 14.009], [2.609, 4.538, 14.166], [-8.055, 7.208, 14.195], [-6.112, 9.269, 15.227], [-10.791, 7.866, 15.278], [-0.042, 5.274, 15.291], [-4.72, 3.89, 15.336], [0.582, 2.506, 15.346], [-5.45, 6.563, 15.306], [-8.806, 9.885, 16.571], [-2.075, 3.242, 16.592], [-3.446, 8.549, 16.586], [-6.974, 7.595, 16.648], [-0.266, 0.857, 16.664], [-1.597, 6.256, 16.617], [-9.269, 6.886, 16.651], [1.451, 4.205, 16.646], [-3.868, 5.577, 16.607], [-6.126, 9.246, 17.906], [0.598, 2.536, 17.917], [-4.756, 3.913, 17.911], [-10.785, 7.887, 18.003], [-0.07, 5.248, 17.961], [-5.434, 6.559, 17.933], [2.606, 4.559, 19.252], [-2.754, 5.909, 19.202], [-8.124, 7.232, 19.243], [-7.657, 10.234, 19.249], [-0.937, 3.566, 19.22], [-6.333, 4.892, 19.209], [-9.914, 9.563, 19.253], [-3.205, 2.904, 19.218], [-4.582, 8.235, 19.216], [-10.786, 7.885, 20.557], [-0.065, 5.243, 20.508], [-5.475, 6.568, 20.494], [0.599, 2.567, 20.562], [-4.77, 3.908, 20.523], [-6.111, 9.232, 20.567], [-2.062, 3.255, 21.807], [-3.475, 8.566, 21.826], [-8.79, 9.892, 21.873], [-0.251, 0.909, 21.859], [-1.641, 6.252, 21.794], [-6.997, 7.58, 21.844], [1.489, 4.234, 21.834], [-3.9, 5.59, 21.794], [-9.251, 6.873, 21.859]]}}], "notes_on_the_results": {"notes": ["at hole barriers under 0.02 eV the Fermi level is inside r²SCAN's own valence band, whose holes may hold the barrier up", "the search could add or remove atoms at the chemical potentials given, as if from a reservoir, and the interface energy includes what that gained; had the two crystals been their only source, with pure elements left over, the same cells would give 2.41 J/m², or less if those elements reacted in turn"]}, "run_times": ["structure search with the learned potential PET-MAD, 2 runs (144 to 162 atoms): 806 to 1,168 s each on 16 vCPUs (AMD EPYC).", "r²SCAN relaxation in our DFT code, 2 runs (144 to 162 atoms): 147 to 205 s each on 16 vCPUs (AMD EPYC).", "r²SCAN single point in our DFT code (144 atoms): 1,043 s on 16 vCPUs (AMD EPYC).", "r²SCAN single point in our DFT code (162 atoms): 310 s on 16 vCPUs (AMD EPYC)."]}